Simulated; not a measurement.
{"formula": "CsTlMoBr6", "space_group": "P-31c", "property": "refractive index and optical absorption", "method": {"name": "r²SCAN+U+rVV10 by independent particles, moved to HSE06's gap, without excitons, local fields, phonons or spin–orbit coupling", "program": "dft", "known_error": "We have no test on magnets, and in our tests on 54 other crystals with direct gaps over 1.2 eV, it missed the refractive index measured below the gap by 3% on average."}, "notes": ["In a magnet one shift for all transitions is crude, and those within an ion's own shell, which colour many such crystals, are missing. With Tl, spin–orbit coupling could lower the edge by anything from almost nothing to about 1.2 eV, and no value from this spectrum is corrected for that. If p, d or f levels of Tl form a band edge, spin–orbit coupling mixes them, which can brighten a weak or forbidden transition, though not one that parity forbids, and can shrink the spread between polarisations.", "Spin–orbit coupling, which is left out, may change the gap and this spectrum.", "The onsets share the error of HSE06's gap. In our one test on a magnet of a 4d or 5d metal HSE06's gap was about 2 eV wider than the measured one, and in 44 magnetic insulators of 3d metals it missed by 0.7 eV on average.", "The remaining notes are on the crystal's structure and ground state.", "r²SCAN+U+rVV10 can choose the wrong magnetic order, or give one to a crystal that really has none."], "caution": "Some of these results are doubtful; see the notes after them.", "values": {"refractive_index_at_long_wavelengths": 2.07, "electronic_permittivity": 4.27, "refractive_index_at_589_nm": 2.06, "refractive_index_at_589_nm_by_polarisation": {"across c": 1.98, "along c": 2.2}, "birefringence_at_long_wavelengths": 0.187, "birefringence_at_589_nm": 0.221, "abbe_number": null, "onset_of_direct_absorption_at_1_per_μm_eV": 1.46, "onset_above_band_gap_eV": 0.39, "onset_of_direct_absorption_at_10_per_μm_eV": 1.51, "direct_absorption_at_589_nm_per_μm": 3.2, "efficiency_of_an_ideal_solar_cell_0.5_μm_thick_by_direct_absorption_percent": 20.1}, "structure": {"cell": {"a": 7.277, "c": 15.641}, "sites": [["Cs", "2b", 0, 0, 0], ["Tl", "2c", "1/3", "2/3", 0.25], ["Mo", "2d", "2/3", "1/3", 0.25], ["Br", "12i", 0.0387, 0.3799, 0.6523]], "relaxed_in": "r²SCAN+U+rVV10 (U = 2.7 eV on Mo)", "starting_structure": "a calculated one from the Alexandria database"}, "ground_state": {"method": "r²SCAN+U+rVV10", "program": "dft", "energy_above_hull_meV_per_atom": 88, "magnetic_order": "ferromagnetic", "kind_of_order_is_decided_in_this_method": false}, "notes_on_the_results": {"notes": ["Every transition is moved up by 0.04 eV, which makes the least direct gap 1.46 eV, as in HSE06. The band gap in HSE06 is 1.07 eV, and without a phonon or the flip of a spin nothing is absorbed between the two.", "The transition across r²SCAN+U+rVV10's least direct gap, at M, is weak: its Kane energy 2|p|²/m is 0.15 eV, as a mean over polarisations (0.23 across c and 0.00 along c). That is summed over the 2 transitions within about 0.03 eV of the lowest. The first transition at that point whose mean Kane energy is 1 eV or more lies 1.33 eV higher. But absorption is strong just above that gap, so the transition across the least direct gap doesn't describe the edge.", "Some polarisation reaches 1 per μm at 1.46 eV, and at 1.56 eV all of them do, a spread of 0.09 eV. By axis, it is first reached at 1.46 eV across c and 1.56 eV along c.", "Up to 8 eV, the mean ε₂, smoothed by 0.1 eV, has 5 peaks, of which the lowest in energy and the most prominent are 2.5 at 1.6 eV, 3.7 at 2.8 eV, 4.7 at 5.7 eV and 4.9 at 6.7 eV.", "Light of 589 nm lies above the direct gap, so the index there is the real part of a complex one, which we haven't tested and which can change fast with the wavelength. The mean index rises by 0.5254 from 656 to 486 nm, for an Abbe number of 2.0, which doesn't count, since the crystal absorbs at or near those wavelengths.", "Sunlight (AM1.5G) offers 44.7 mA/cm² above the band gap of 1.07 eV, of which a film 500 nm thick on a mirror, with no reflection at its front, absorbs 28.4 by direct transitions. With only the radiative loss of a perfect absorber with that gap, a film's efficiency would be 20.1%.", "The remaining notes are on the crystal's structure and ground state.", "The magnetic order is undecided, since the lowest states are too close to rank with confidence.", "The gap depends on the order: in r²SCAN+U+rVV10 and on the same k-points, another state, with opposed spins and no net moment, has a gap that is 0.07 eV wider.", "The gap in r²SCAN+U+rVV10 may be too narrow, but a U on Mo or W can also open a gap in a crystal that is really a metal."]}, "run_times": {"this_property": ["HSE06 single point with band energies (18 atoms, 12 k-points, bands at 3 k-points, spin-polarised): 92 s on 16 vCPUs (Intel Xeon).", "HSE06 single point with band energies (18 atoms, 12 k-points, bands at 3 k-points, spin-polarised): 49 s on 32 vCPUs (Intel Xeon).", "PBEsol+U single point, 6 runs (18 atoms, 4 k-points, spin-polarised): 11 to 22 s each on 4 vCPUs (Intel Xeon), summing to 1.8 min.", "PBEsol+U search for the lowest filling of the orbitals (18 atoms, 4 k-points, spin-polarised, light settings): 28 s on 4 vCPUs (Intel Xeon).", "r²SCAN+U+rVV10 single point with independent-particle optics (18 atoms, 75 k-points, 210 bands, k·p interpolation between the k-points, spin-polarised): 55 s on 16 vCPUs (Intel Xeon).", "r²SCAN+U+rVV10 single point with independent-particle optics (18 atoms, 75 k-points, 1 k-point for the optics, 42 empty bands, spin-polarised): 45 s on 16 vCPUs (Intel Xeon).", "Together these used 86 vCPU-minutes."]}}